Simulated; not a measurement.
{"formula": "Na2UO4", "space_group": "Pbca", "property": "orbital make-up of the electronic states", "method": {"name": "r²SCAN, with Löwdin's projections of the states", "program": "our DFT code", "known_error": "In our tests on 61 crystals, our DFT code and VASP agreed within 0.05 eV on a centre and 1 point on a share nine times in ten, but another choice of orbitals often changes a share by 10 to 60% of itself, and typically moves a centre by 0.1 eV, or by 0.3 for an early metal's d and 0.7 for a metal's p."}, "notes": ["Our DFT code projects the states on free atoms' orbitals, made orthogonal by Löwdin's method, and our own script averages over energy, so counts and shares are approximate.", "A shell's centre is the mean energy of the middle 80% of its filled states, over all its element's atoms, and its marks are the means around their 10% and 90% points. Its count includes its share of the bonds, so a formally empty shell has one too.", "What a shell has below the lowest energy that is counted, as in the 2s bands of N, O and F, is left out, so its count can be short.", "Energies are from the valence-band top, and states are counted down to −12 eV. A shell may have gaps between its marks, so its centre is a mean and needn't be a level. Weight in a distant band can pull a mark far out, and the centre too.", "In reality the 5f states of U are much changed by spin–orbit coupling and by correlation, which are left out, so their figures are only a rough guide.", "The shares of the highest filled and the lowest empty state are means over any states that are degenerate with them. Those within 0.3 eV can differ, since a flatter band nearby can outweigh that state.", "The rest of the states lies in shells that aren't named, such as most elements' outer s, or in no orbital, as between the atoms. Most metals' empty p shells aren't projected on, so their neighbours' counts and shares take in part of that weight.", "The d shell of U is wide enough to take in part of the neighbours' states, so its weight in the filled states can be too high.", "The remaining notes are on the crystal's structure and ground state.", "A real form can lie above another if it is made at high pressure or temperature. DFT can also misrank two forms, as r²SCAN puts rutile above anatase, and hcp Co above bcc.", "Where empty 5f levels set the gap, that in r²SCAN can be far narrower than a hybrid functional's, and we haven't tested it against measurement.", "With spin–orbit coupling a gap in r²SCAN is usually too narrow, so it needn't be nearer the real one than the gap without."], "caution": "The crystal's structure or ground state is in some doubt; see the notes after the results.", "structure": {"cell": {"a": 5.772, "b": 5.962, "c": 11.674}, "sites": [["Na", "8c", 0.0042, 0.0585, 0.3349], ["U", "4a", 0, 0, 0], ["O", "8c", 0.1141, 0.5401, 0.653], ["O", "8c", 0.2017, 0.7076, 0.9507]], "relaxed_in": "r²SCAN", "starting_structure": "a calculated one from the Materials Project"}, "values": {"filled_shells": {"U 6d": {"electrons_per_atom": 1.7, "centre_eV": -3.16, "lower_mark_eV": -3.8, "upper_mark_eV": -2.0}, "U 5f": {"electrons_per_atom": 2.5, "centre_eV": -1.77, "lower_mark_eV": -2.7, "upper_mark_eV": -0.4}, "O 2p": {"electrons_per_atom": 4.7, "centre_eV": -2.01, "lower_mark_eV": -3.5, "upper_mark_eV": -0.4}}, "shares_within_0.3_eV_of_the_valence_band_top_percent": {"O 2p": 77, "U 5f": 14, "the rest": 9}, "shares_within_0.3_eV_of_the_conduction_band_bottom_percent": {"U 5f": 99}, "shares_of_the_highest_filled_state_percent": {"O 2p": 76, "U 5f": 15, "the rest": 9}, "shares_of_the_lowest_empty_state_percent": {"U 5f": 100}}, "ground_state": {"method": "r²SCAN", "program": "our DFT code", "energy_above_hull_meV_per_atom": 18, "magnetic_order": "none"}, "notes_on_the_results": {"notes": ["The remaining notes are on the crystal's structure and ground state.", "The crystal lies 18 meV per atom above another structure of this formula, one from the Materials Project in space group Pbam."]}, "run_times": {"this_property": ["Our DFT code, r²SCAN single point with density of states (28 atoms, 75 k-points, 500-point k-mesh for the density of states): 59 s on 16 vCPUs (AMD EPYC)."]}}